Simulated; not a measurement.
{"material": "Pb(001) on Ta₂Si(101) (CuAl₂ structure)", "family": "metal films on silicides and a germanide", "design": {"metal": "Pb(001)", "substrate": "Ta2Si(101)"}, "interface": "Pb(001) on Ta₂Si(101) (CuAl₂ structure)", "metal_structure": "fcc", "model": "A clean film on a clean face, at 0 K. It is strained to a common cell with at least six of its atoms to a layer, and never to a smaller one or a multiple of that, even where the two lattices match, so it usually meets the face at many different sites. The work of adhesion is the work to part them, or twice the metal's surface energy if that is less. The contact angle follows from it by the Young–Dupré equation.", "method": "r²SCAN+rVV10 with PAW at 450 eV, in the DFT code. The learned potential PET-MAD searched for the face's reconstruction and the film's placing, and DFT relaxed the lowest that it found, with the ceramic's lower half held and the film's outer layers rigid. There is no dipole correction. Each material's crystal and surface energy, and an insulator's band edges, were calculated once beforehand, and aren't among this design's timed runs.", "check_against_measurements": {"summary": "No measurement of wetting was found for these crystals, so the values are unchecked. On insulating oxides and halides, the same method's changes were 0.73 J/m² off, against 0.84 for predicting none.", "properties": {}}, "caution": "Some of these results are doubtful; see the notes after them.", "work_of_adhesion_J_per_m2": 0.93, "work_to_part_J_per_m2": 1.86, "work_to_part_before_sides_relax_J_per_m2": 2.4, "work_to_part_by_PET_MAD_J_per_m2": 1.5, "given_back_as_sides_relax_J_per_m2": {"film": 0.42, "ceramic": 0.12}, "contact_angle_degrees": 0, "metal_surface_energy_J_per_m2": 0.47, "ceramic_surface_energy_mean_of_both_faces_J_per_m2": 3.06, "first_layer_above_highest_ceramic_atom_angstrom": 2.08, "first_layer_to_nearest_ceramic_atom": {"Pb–Ta": {"least_angstrom": 2.9, "mean_angstrom": 3.05, "film_atoms": 8, "film_atoms_near_the_least": 7, "near_means_within_angstrom": 0.35}, "Pb–Si": {"least_angstrom": 2.77, "mean_angstrom": 3.1, "film_atoms": 8, "film_atoms_near_the_least": 6, "near_means_within_angstrom": 0.35}}, "in_the_top_angstrom_of_a_cell_of_the_bare_face": "1 Si and 2 Ta", "area_angstrom2": 97.9, "film_principal_strains": [0.015, -0.0176], "angle_as_laid_between_film_shortest_in_plane_bond_and_face_shortest_repeat_degrees": 31.4, "k_mesh": [5, 2, 1], "crystals": ["Ta₂Si is indexed in I4/mcm, with a = 6.153 Å, c = 5.041 Å, as DFT relaxed it. It started from the Materials Project's entry mp-2783, which PET-MAD relaxed first."], "structure_relaxed_by_PET_MAD": {"cell_angstrom": [[5.028, 0.0, 0.0], [-0.025, 19.467, 0.0], [0.0, 0.0, 31.285]], "elements": ["Ta", "Ta", "Ta", "Ta", "Si", "Si", "Si", "Si", "Ta", "Ta", "Ta", "Ta", "Ta", "Ta", "Ta", "Ta", "Si", "Si", "Si", "Si", "Ta", "Ta", "Ta", "Ta", "Ta", "Ta", "Ta", "Ta", "Si", "Si", "Si", "Si", "Ta", "Ta", "Ta", "Ta", "Ta", "Ta", "Ta", "Ta", "Si", "Si", "Si", "Si", "Ta", "Ta", "Ta", "Ta", "Ta", "Ta", "Ta", "Ta", "Si", "Si", "Si", "Si", "Ta", "Ta", "Ta", "Ta", "Ta", "Ta", "Ta", "Ta", "Si", "Si", "Si", "Si", "Ta", "Ta", "Ta", "Ta", "Pb", "Pb", "Pb", "Pb", "Pb", "Pb", "Pb", "Pb", "Pb", "Pb", "Pb", "Pb", "Pb", "Pb", "Pb", "Pb", "Pb", "Pb", "Pb", "Pb", "Pb", "Pb", "Pb", "Pb", "Pb", "Pb", "Pb", "Pb", "Pb", "Pb", "Pb", "Pb"], "positions_angstrom": [[4.283, 3.185, 5.583], [3.02, 8.052, 5.583], [1.756, 12.919, 5.583], [0.493, 17.786, 5.583], [1.822, 2.457, 5.5], [0.559, 7.324, 5.5], [4.324, 12.191, 5.5], [3.06, 17.058, 5.5], [3.151, 0.211, 6.112], [1.888, 5.078, 6.112], [0.624, 9.945, 6.112], [4.389, 14.812, 6.112], [0.558, 0.839, 7.254], [4.323, 5.706, 7.254], [3.06, 10.573, 7.254], [1.796, 15.44, 7.254], [0.638, 3.444, 7.668], [4.403, 8.31, 7.668], [3.139, 13.177, 7.668], [1.876, 18.044, 7.668], [3.126, 2.754, 7.96], [1.862, 7.62, 7.96], [0.599, 12.487, 7.96], [4.364, 17.354, 7.96], [3.117, 0.24, 9.278], [1.854, 5.107, 9.278], [0.59, 9.974, 9.278], [4.355, 14.841, 9.278], [4.363, 4.405, 9.57], [3.1, 9.272, 9.57], [1.836, 14.139, 9.57], [0.573, 19.006, 9.57], [0.628, 2.134, 9.935], [4.392, 7.001, 9.935], [3.129, 11.867, 9.935], [1.866, 16.734, 9.935], [3.059, 2.753, 11.18], [1.803, 7.613, 11.193], [0.546, 12.482, 11.187], [4.309, 17.347, 11.17], [4.382, 0.495, 11.538], [3.118, 5.348, 11.568], [1.866, 10.22, 11.564], [0.611, 15.086, 11.555], [0.6, 4.643, 11.914], [4.378, 9.511, 11.914], [3.124, 14.375, 11.901], [1.843, 19.244, 11.889], [0.598, 2.145, 13.15], [4.377, 7.002, 13.154], [3.137, 11.885, 13.155], [1.893, 16.75, 13.142], [3.098, 1.455, 13.463], [1.858, 6.313, 13.493], [0.615, 11.202, 13.486], [4.395, 16.064, 13.464], [3.189, 4.04, 13.869], [1.956, 8.937, 13.863], [0.719, 13.813, 13.859], [4.439, 18.671, 13.802], [0.628, 4.658, 15.101], [4.392, 9.592, 15.089], [3.156, 14.473, 15.074], [1.815, 19.253, 15.023], [1.875, 2.326, 15.504], [0.642, 7.301, 15.428], [4.442, 12.203, 15.466], [3.248, 17.09, 15.48], [4.465, 1.497, 15.647], [3.204, 6.523, 15.694], [1.971, 11.422, 15.683], [0.746, 16.345, 15.644], [3.891, 20.39, 18.517], [6.333, 18.297, 17.955], [5.644, 25.564, 17.997], [8.357, 23.439, 17.232], [4.801, 30.317, 18.089], [7.367, 28.359, 17.308], [3.888, 35.221, 18.097], [6.284, 33.283, 17.316], [6.664, 20.558, 20.738], [4.234, 17.93, 20.736], [6.969, 25.334, 20.887], [4.356, 23.042, 20.567], [6.857, 30.033, 20.808], [4.297, 27.741, 20.535], [6.624, 34.863, 20.694], [4.156, 32.549, 20.609], [4.302, 20.411, 23.308], [6.819, 17.978, 23.308], [4.295, 25.278, 23.308], [6.813, 22.845, 23.308], [4.289, 30.145, 23.308], [6.806, 27.712, 23.308], [4.283, 35.012, 23.308], [6.8, 32.578, 23.308], [6.816, 20.411, 25.785], [4.305, 17.978, 25.785], [6.81, 25.278, 25.785], [4.299, 22.845, 25.785], [6.803, 30.145, 25.785], [4.292, 27.712, 25.785], [6.797, 35.012, 25.785], [4.286, 32.578, 25.785]]}, "structure_relaxed_by_DFT": {"cell_angstrom": [[5.028, 0.0, 0.0], [-0.025, 19.467, 0.0], [0.0, 0.0, 31.285]], "elements": ["Ta", "Ta", "Ta", "Ta", "Si", "Si", "Si", "Si", "Ta", "Ta", "Ta", "Ta", "Ta", "Ta", "Ta", "Ta", "Si", "Si", "Si", "Si", "Ta", "Ta", "Ta", "Ta", "Ta", "Ta", "Ta", "Ta", "Si", "Si", "Si", "Si", "Ta", "Ta", "Ta", "Ta", "Ta", "Ta", "Ta", "Ta", "Si", "Si", "Si", "Si", "Ta", "Ta", "Ta", "Ta", "Ta", "Ta", "Ta", "Ta", "Si", "Si", "Si", "Si", "Ta", "Ta", "Ta", "Ta", "Ta", "Ta", "Ta", "Ta", "Si", "Si", "Si", "Si", "Ta", "Ta", "Ta", "Ta", "Pb", "Pb", "Pb", "Pb", "Pb", "Pb", "Pb", "Pb", "Pb", "Pb", "Pb", "Pb", "Pb", "Pb", "Pb", "Pb", "Pb", "Pb", "Pb", "Pb", "Pb", "Pb", "Pb", "Pb", "Pb", "Pb", "Pb", "Pb", "Pb", "Pb", "Pb", "Pb"], "positions_angstrom": [[4.283, 3.185, 5.583], [3.02, 8.052, 5.583], [1.756, 12.919, 5.583], [0.493, 17.786, 5.583], [1.822, 2.457, 5.5], [0.559, 7.324, 5.5], [4.324, 12.191, 5.5], [3.06, 17.058, 5.5], [3.151, 0.211, 6.112], [1.888, 5.078, 6.112], [0.624, 9.945, 6.112], [4.389, 14.812, 6.112], [0.558, 0.839, 7.254], [4.323, 5.706, 7.254], [3.06, 10.573, 7.254], [1.796, 15.44, 7.254], [0.638, 3.444, 7.668], [4.403, 8.31, 7.668], [3.139, 13.177, 7.668], [1.876, 18.044, 7.668], [3.126, 2.754, 7.96], [1.862, 7.62, 7.96], [0.599, 12.487, 7.96], [4.364, 17.354, 7.96], [3.117, 0.24, 9.278], [1.854, 5.107, 9.278], [0.59, 9.974, 9.278], [4.355, 14.841, 9.278], [4.363, 4.405, 9.57], [3.1, 9.272, 9.57], [1.836, 14.139, 9.57], [0.573, 19.006, 9.57], [0.628, 2.134, 9.935], [4.392, 7.001, 9.935], [3.129, 11.867, 9.935], [1.866, 16.734, 9.935], [3.093, 2.755, 11.196], [1.831, 7.62, 11.204], [0.569, 12.49, 11.2], [4.335, 17.355, 11.19], [4.382, 0.493, 11.547], [3.115, 5.351, 11.563], [1.853, 10.224, 11.559], [0.598, 15.089, 11.557], [0.601, 4.673, 11.886], [4.367, 9.541, 11.891], [3.113, 14.405, 11.879], [1.842, 19.27, 11.87], [0.587, 2.15, 13.145], [4.347, 7.004, 13.148], [3.09, 11.882, 13.15], [1.851, 16.742, 13.144], [3.086, 1.47, 13.472], [1.831, 6.332, 13.492], [0.569, 11.216, 13.488], [4.352, 16.076, 13.475], [3.162, 4.06, 13.863], [1.9, 8.952, 13.854], [0.652, 13.818, 13.857], [4.418, 18.68, 13.821], [0.617, 4.684, 15.114], [4.364, 9.601, 15.1], [3.115, 14.475, 15.076], [1.812, 19.302, 15.059], [1.853, 2.375, 15.512], [0.6, 7.324, 15.428], [4.378, 12.216, 15.476], [3.176, 17.096, 15.468], [4.454, 1.568, 15.636], [3.158, 6.573, 15.688], [1.908, 11.445, 15.666], [0.682, 16.338, 15.644], [3.652, 20.36, 18.347], [6.116, 18.448, 17.84], [5.489, 25.659, 18.01], [8.291, 23.493, 17.21], [4.826, 30.296, 18.064], [7.32, 28.392, 17.294], [3.86, 35.237, 18.032], [6.253, 33.298, 17.332], [6.698, 20.504, 20.736], [4.33, 17.963, 20.62], [6.986, 25.259, 20.806], [4.338, 22.901, 20.581], [6.848, 30.062, 20.712], [4.283, 27.736, 20.529], [6.657, 34.916, 20.664], [4.215, 32.571, 20.574], [4.304, 20.413, 23.193], [6.821, 17.98, 23.193], [4.298, 25.28, 23.193], [6.815, 22.847, 23.193], [4.292, 30.147, 23.193], [6.809, 27.714, 23.193], [4.285, 35.014, 23.193], [6.803, 32.58, 23.193], [6.818, 20.413, 25.67], [4.307, 17.98, 25.67], [6.812, 25.28, 25.67], [4.301, 22.847, 25.67], [6.806, 30.147, 25.67], [4.295, 27.714, 25.67], [6.799, 35.014, 25.67], [4.288, 32.58, 25.67]]}, "work_of_adhesion_is_capped": "The calculated work to part is larger than the metal's own work of cohesion, so the work of adhesion is the latter. The work to part is the interface's, and a margin of under about 0.1 J/m² doesn't settle which would break first.", "notes_on_the_results": {"warnings": ["The first layer's atoms have moved sideways against one another by 0.9 Å in rms, so that layer has turned or rearranged under the rest of the film, and the results are for that structure. In PET-MAD this placing takes 1.50 J/m² to part, against a median of 1.49 for all 16."]}, "run_times": ["search of a film's placings with PET-MAD (104 atoms): 102 s on 16 vCPUs (AMD EPYC).", "r²SCAN+rVV10 relaxation of a slab, 5 runs (32 to 104 atoms): 43 to 968 s each on 16 vCPUs (AMD EPYC, Intel Xeon)."]}